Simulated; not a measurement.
{"formula": "Cu3ZrTe4", "space_group": "P-43m", "property": "orbital make-up of the electronic states", "method": {"name": "r²SCAN+rVV10, with Löwdin's projections of the states", "program": "our DFT code", "known_error": "In our tests on 61 crystals, our DFT code and VASP agreed within 0.05 eV on a centre and 1 point on a share nine times in ten, but another choice of orbitals often changes a share by 10 to 60% of itself, and typically moves a centre by 0.1 eV, or by 0.3 for an early metal's d and 0.7 for a metal's p."}, "notes": ["Our DFT code projects the states on free atoms' orbitals, made orthogonal by Löwdin's method, and our own script averages over energy, so counts and shares are approximate.", "A shell's centre is the mean energy of the middle 80% of its filled states, over all its element's atoms, and its marks are the means around their 10% and 90% points. Its count includes its share of the bonds, so a formally empty shell has one too.", "Energies are from the Fermi level, and states are counted down to −12 eV, or −17 for Zr 4d, Te 5s and Te 5p. A shell may have gaps between its marks, so its centre is a mean and needn't be a level. Weight in a distant band can pull a mark far out, and the centre too.", "Densities of states are of both spins, and are converged to about 5%, except beside narrow peaks and in dips. Those at the Fermi level are averaged over about 0.1 eV, so beside a steep edge they take in its tail.", "The rest of the states lies in shells that aren't named, such as most elements' outer s, or in no orbital, as between the atoms. Most metals' empty p shells aren't projected on, so their neighbours' counts and shares take in part of that weight.", "These states are calculated without spin–orbit coupling, which would split Te 5p."], "values": {"filled_shells": {"Cu 3d": {"electrons_per_atom": 9.7, "centre_eV": -2.33, "lower_mark_eV": -3.3, "upper_mark_eV": -1.1}, "Zr 4d": {"electrons_per_atom": 3.1, "centre_eV": -2.17, "lower_mark_eV": null, "upper_mark_eV": -0.5}, "Te 5s": {"electrons_per_atom": 1.8, "centre_eV": -10.89, "lower_mark_eV": -11.4, "upper_mark_eV": -6.9}, "Te 5p": {"electrons_per_atom": 4.5, "centre_eV": -2.44, "lower_mark_eV": -4.4, "upper_mark_eV": -0.4}}, "states_at_the_fermi_level_per_eV_per_atom": 0.74, "mean_states_per_eV_per_atom_in_ranges_from_the_fermi_level": {"−1.5 to 0 eV": 1.11, "−0.3 to 0 eV": 1.1, "0 to 0.3 eV": 0.41, "0 to 1.5 eV": 0.084}, "shares_at_the_fermi_level_percent": {"Te 5p": 57, "Cu 3d": 26, "Zr 4d": 12, "the rest": 4}, "states_at_the_fermi_level_per_eV_per_atom_of_its_element": {"Cu 3d": 0.51, "Zr 4d": 0.73, "Te 5s": 0.007, "Te 5p": 0.85}}, "structure": {"cell": {"a": 5.933}, "sites": [["Cu", "3c", 0, 0.5, 0.5], ["Zr", "1b", 0.5, 0.5, 0.5], ["Te", "4e", 0.2327, 0.2327, 0.2327]], "relaxed_in": "r²SCAN+rVV10", "starting_structure": "a calculated one from the Alexandria database"}, "ground_state": {"method": "r²SCAN+rVV10", "program": "our DFT code", "energy_above_hull_meV_per_atom": 68, "magnetic_order": "none"}, "notes_on_the_results": {"notes": ["Part of Zr 4d lies far down, among the s bands, which pull its lower mark down to −6.6 eV, so that isn't given as a value.", "Within 1.5 eV of the Fermi level the density of states, per eV and atom and averaged over about 0.1 eV, is highest (1.84) at −1.10 eV. It stays above half of that from −1.98 to −0.88 eV, which reaches beyond those 1.5 eV. Within 1.5 eV of the Fermi level it is lowest (0.000) at +1.05 eV."]}, "run_times": {"this_property": ["Our DFT code, r²SCAN+rVV10 single point with density of states (8 atoms, 6×6×6 k-mesh, 11×11×11 k-mesh for the density of states): 44 s on 4 vCPUs (AMD EPYC)."]}}